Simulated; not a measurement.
{"material": "amorphous As₃₃Ge₃₂Se₃₅", "family": "selector and phase-change alloys", "design": {"base": "As", "second": "Se", "second_percent": 35, "third": "Ge", "third_percent": 32, "fourth": null, "fourth_percent": 0}, "nominal_atomic_percent": {"As": 33.0, "Ge": 32.0, "Se": 35.0}, "method": "One cell of this glass, which learned potentials quenched from the melt and DFT then relaxed. One cell's values scatter about the glass's. The melts were cooled under a load, which was chosen to bring six trial glasses near their measured densities. So fast a quench leaves more disorder than a real glass has, and the composition may really crystallise or unmix. VASP then calculated the cells in r²SCAN+rVV10 at one k-point, without spin. A cell counts as relaxed if no force is over 0.15 eV/Å. A learned potential proposes how the ions follow a strain or a field, and directions in which it slides are pinned. That can leave one cell's modulus a fifth too high. The moduli are Voigt's averages, an upper bound. Neighbours are counted within 0.4 Å of the sum of their covalent radii but not across four-membered rings, and their means are over the atoms. The mean bond length averages each kind of bond's median. The formation energy is from the elements' crystals and molecules, whose runs had their own cutoff and k-meshes, with no correction. The electrons' responses are plain r²SCAN's. The spectrum is of independent electrons on a finer mesh, with the empty bands raised by HSE06's shift. Tauc's line is fitted where α is 100,000 to 400,000 per cm. The index is at 1550 nm, from that spectrum alone. The index leaves out the defects' absorption, below the Tauc gap or under 0.25 eV in r²SCAN. A nearly gapless cell's index can be a fifth from the others'.", "check_against_measurements": {"summary": "Against measurements on chalcogenide films and glasses, this method's mean error, and its root-mean-square error in a change, were: density 3% low and 4% (32 cases, and 1 with no value); Young's modulus 14% low and 20% (32 cases); index 7% high and 11% (18 cases); dielectric constant κ 4% high and 24% (8 cases, and 2 with no value); Tauc gap 22% low and 29% (27 cases). Over amorphous materials of all sorts, they were 1% high and 2% for 50 bond lengths, and 1% high and 13% for 53 coordination numbers. Between like materials the Tauc gap did no better than predicting no change. There were too few cases to judge dielectric constant κ. No formation energy or thermal conductivity was compared.", "properties": {"density": {"bar": "met", "least_change_taken_as_resolved": "10%"}, "Young's modulus": {"bar": "missed, with an error in a change of 20%, against a bar of 13% and 44% for predicting no change", "least_change_taken_as_resolved": "22%"}, "refractive index": {"bar": "missed, with an error in a change of 11%, against a bar of 3.5% and 22% for predicting no change", "least_change_taken_as_resolved": "13%"}, "mean bond length": {"bar": "missed, with an error in a change of 2.7% among films, against a bar of 2% and 22% for predicting no change", "least_change_taken_as_resolved": "4%"}, "mean coordination number": {"bar": "missed, with an error in a change of 13% (15% among films), against a bar of 10% and 69% for predicting no change", "least_change_taken_as_resolved": "17%"}}, "failed": {"Tauc gap, between like materials": "an error in a change of 29%, against a bar of 9% and 24% for predicting no change"}}, "atoms_in_the_cell": {"As": 32, "Ge": 31, "Se": 34}, "density_g_per_cm3": 4.627, "youngs_modulus_gpa": 27.905, "mean_coordination": 2.948, "mean_bond_length_angstrom": 2.45, "formation_energy_ev_per_atom": -0.041, "static_dielectric_constant": 14.028, "refractive_index": 3.508, "tauc_gap_ev": 1.019, "bulk_modulus_gpa": 20.775, "shear_modulus_gpa": 10.933, "electronic_dielectric_constant": 10.505, "hse06_gap_between_levels_at_gamma_ev": 0.741, "failures": [], "structure_from_the_learned_potential": {"cubic_cell_side_angstrom": 13.779, "positions_angstrom": {"As": [[8.135, 9.795, 11.474], [11.712, 8.094, 1.844], [12.851, 12.767, 12.74], [12.004, 6.905, 7.911], [2.516, 2.311, 0.084], [0.71, 13.474, 10.993], [2.174, 7.688, 7.072], [6.216, 11.515, 0.502], [0.318, 8.206, 1.17], [0.829, 9.689, 6.41], [5.333, 13.778, 0.786], [12.207, 9.947, 3.435], [12.858, 2.673, 2.243], [10.921, 1.456, 1.307], [8.551, 9.259, 0.084], [1.162, 7.193, 3.291], [12.377, 9.362, 7.403], [2.338, 5.455, 11.981], [0.15, 12.543, 1.174], [10.879, 9.215, 5.389], [2.057, 5.16, 2.118], [10.292, 11.138, 2.38], [13.066, 5.648, 3.972], [12.158, 1.367, 12.928], [8.811, 5.219, 8.302], [6.359, 3.111, 6.076], [11.193, 7.582, 12.001], [1.477, 3.104, 11.744], [10.189, 8.963, 10.248], [0.535, 6.062, 7.904], [10.924, 9.911, 0.32], [2.89, 12.419, 11.387]], "Ge": [[8.415, 12.185, 11.07], [0.885, 1.073, 1.549], [3.889, 13.251, 2.678], [9.306, 0.039, 4.498], [4.082, 10.19, 0.528], [8.51, 7.312, 9.47], [5.787, 10.363, 8.859], [3.762, 0.483, 12.777], [9.002, 7.049, 12.931], [11.733, 13.073, 2.112], [4.123, 3.542, 7.176], [6.03, 11.138, 3.0], [12.093, 5.442, 11.229], [6.65, 13.602, 7.226], [9.764, 3.871, 3.242], [0.632, 4.602, 5.818], [10.12, 0.997, 11.676], [0.554, 6.197, 10.508], [13.355, 11.666, 9.53], [7.18, 3.935, 9.869], [0.806, 5.978, 0.121], [11.42, 6.842, 5.476], [11.19, 3.862, 9.49], [3.406, 2.733, 10.181], [12.295, 1.866, 4.507], [11.57, 0.974, 7.955], [4.201, 6.085, 1.244], [6.415, 9.014, 6.07], [7.002, 4.82, 1.481], [7.413, 5.394, 6.336], [2.408, 8.921, 9.204]], "Se": [[5.758, 13.17, 4.188], [11.955, 13.247, 4.525], [3.889, 7.948, 13.533], [12.779, 2.054, 9.835], [5.233, 1.739, 11.343], [7.502, 9.592, 4.03], [8.364, 13.678, 12.92], [4.074, 4.861, 9.194], [10.102, 2.458, 5.323], [9.095, 6.017, 4.615], [4.752, 10.592, 6.704], [4.554, 8.976, 10.325], [5.499, 6.856, 6.254], [2.244, 0.85, 3.578], [5.966, 6.542, 2.75], [3.069, 1.587, 8.096], [9.181, 5.248, 0.641], [8.841, 12.695, 6.623], [12.569, 4.732, 13.504], [0.602, 8.566, 10.715], [1.797, 11.066, 8.281], [2.192, 10.909, 13.09], [2.951, 4.483, 5.28], [5.313, 4.467, 13.646], [6.357, 12.572, 9.731], [13.156, 12.972, 7.477], [9.37, 3.208, 11.145], [7.566, 2.17, 7.931], [10.329, 13.143, 9.933], [7.201, 6.636, 11.379], [7.874, 9.335, 8.025], [7.504, 2.966, 2.819], [3.541, 10.684, 2.907], [0.022, 2.323, 6.294]]}}, "structure_relaxed_by_dft": {"cubic_cell_side_angstrom": 13.807, "positions_angstrom": {"As": [[8.162, 9.857, 11.35], [11.617, 8.085, 1.597], [12.978, 12.8, 12.694], [12.08, 6.977, 7.763], [2.555, 2.391, 0.222], [0.893, 13.572, 11.019], [2.195, 7.677, 7.265], [6.188, 11.554, 0.629], [0.215, 8.261, 1.027], [0.92, 9.637, 6.369], [5.353, 0.023, 1.0], [12.198, 9.914, 3.258], [12.874, 2.669, 2.188], [10.944, 1.48, 1.226], [8.464, 9.338, 13.748], [0.792, 7.249, 3.281], [12.46, 9.399, 7.31], [2.283, 5.531, 12.054], [0.133, 12.585, 1.165], [10.941, 9.32, 5.294], [1.877, 5.214, 2.251], [10.262, 11.159, 2.3], [12.621, 5.767, 3.605], [12.242, 1.359, 12.895], [8.914, 5.141, 8.358], [6.533, 2.943, 6.254], [11.081, 7.537, 12.061], [1.538, 3.131, 11.85], [10.233, 8.911, 10.227], [0.547, 5.98, 7.953], [10.818, 10.033, 0.169], [3.077, 12.516, 11.533]], "Ge": [[8.43, 12.272, 11.035], [0.909, 1.063, 1.561], [3.893, 13.261, 2.867], [9.248, 0.041, 4.497], [4.041, 10.251, 0.662], [8.588, 7.334, 9.271], [6.081, 10.044, 9.142], [3.854, 0.577, 12.951], [8.814, 7.074, 12.821], [11.691, 13.108, 2.036], [4.26, 3.402, 7.264], [6.027, 11.136, 3.14], [12.138, 5.473, 11.23], [6.665, 13.583, 7.394], [9.687, 3.944, 3.184], [0.744, 4.739, 5.562], [10.171, 0.971, 11.684], [0.539, 6.312, 10.513], [13.451, 11.786, 9.489], [7.309, 3.849, 9.924], [0.722, 5.971, 0.139], [11.348, 6.886, 5.34], [11.294, 3.845, 9.513], [3.542, 2.807, 10.349], [12.3, 1.903, 4.449], [11.907, 1.242, 7.802], [4.02, 6.145, 1.412], [6.58, 8.922, 6.159], [6.845, 4.837, 1.499], [7.471, 5.281, 6.443], [2.331, 9.037, 9.33]], "Se": [[5.749, 13.125, 4.413], [11.888, 13.297, 4.447], [3.684, 8.005, 13.742], [12.963, 2.082, 9.857], [5.362, 1.849, 11.568], [7.429, 9.458, 3.95], [8.485, 13.671, 12.99], [4.249, 4.834, 9.224], [10.106, 2.517, 5.242], [9.019, 6.042, 4.641], [4.903, 10.385, 6.884], [4.256, 9.184, 10.604], [5.607, 6.776, 6.389], [2.152, 0.773, 3.662], [5.839, 6.508, 2.864], [3.182, 1.531, 8.34], [8.969, 5.28, 0.528], [8.841, 12.679, 6.589], [12.511, 4.742, 13.515], [0.448, 8.684, 10.755], [1.818, 11.115, 8.202], [2.22, 11.078, 13.209], [3.222, 4.198, 5.324], [5.094, 4.572, 13.74], [6.371, 12.607, 9.788], [13.187, 13.024, 7.41], [9.489, 3.208, 11.249], [7.831, 2.042, 8.087], [10.263, 13.271, 9.845], [7.098, 6.756, 11.161], [8.578, 8.981, 7.461], [7.421, 2.986, 2.823], [3.541, 10.726, 3.066], [0.085, 2.368, 6.124]]}}, "run_times": ["melt and quench on a learned NEP in LAMMPS, and an anneal on PET-MAD-S 1.6, 6 runs (97 to 103 atoms): 803 to 1,017 s each on 4 vCPUs (AMD EPYC, Intel Xeon).", "r²SCAN+rVV10 relaxation in VASP, 6 runs (97 to 103 atoms): 414 to 1,389 s each on 16 vCPUs (AMD EPYC, Intel Xeon).", "r²SCAN response to a field in VASP, 4 runs (97 to 103 atoms): 1,631 to 2,860 s each on 16 vCPUs (AMD EPYC, Intel Xeon).", "r²SCAN+rVV10 force constants in VASP, 4 runs (97 to 103 atoms): 523 to 864 s each on 16 vCPUs (AMD EPYC, Intel Xeon).", "r²SCAN+rVV10 elastic constants in VASP, 6 runs (97 to 103 atoms): 691 to 1,587 s each on 16 vCPUs (AMD EPYC, Intel Xeon).", "HSE06 levels in VASP, 4 runs (97 to 103 atoms): 171 to 240 s each on 16 vCPUs (AMD EPYC, Intel Xeon).", "r²SCAN optical spectrum in VASP, 4 runs (97 to 103 atoms): 338 to 764 s each on 16 vCPUs (AMD EPYC, Intel Xeon)."]}